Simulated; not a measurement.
{"formula": "NiTi3V2(PO4)6", "space_group": "R3", "property": "spontaneous polarisation and its reversal", "method": {"name": "r²SCAN+U (U = 2.4 eV on Ni, 1.4 eV on Ti and 1 eV on V), with a search for a non-polar structure from which the Berry phase could be followed, at 0 K", "program": "The DFT code, with our own scripts for that search", "known_error": "The error of these figures isn't known, since our tests against measurement counted no such run."}, "notes": ["Of two far references that were found, DFT was given only the one that a learned potential, PET-OMat, chose after relaxing each itself. No value here is the potential's.", "References were sought only in the crystal's primitive cell. An antipolar order that needs a larger cell wasn't tried, and could lie far lower, even below the crystal.", "The search can miss a real ferroelectric, as in our tests it did NaNO₂, which reverses by turning its groups.", "The remaining notes are on the crystal's structure and ground state.", "In our tests on oxides, the gap in r²SCAN with a U missed measured ones by 0.5 eV on average, and was about as often too wide as too narrow.", "r²SCAN+U can choose the wrong magnetic order, or give one to a crystal that really has none."], "caution": "Some of these results are doubtful; see the notes after them.", "structure": {"cell": {"a": 8.565, "c": 20.625}, "sites": [["Ni", "3a", 0, 0, -0.0009], ["Ti", "3a", 0, 0, 0.2132], ["Ti", "3a", 0, 0, 0.5037], ["Ti", "3a", 0, 0, 0.7162], ["V", "3a", 0, 0, 0.36], ["V", "3a", 0, 0, 0.8589], ["P", "9b", 0.0405, 0.3741, 0.7728], ["P", "9b", 0.0399, 0.6681, 0.2755], ["O", "9b", 0.0018, 0.8097, 0.6698], ["O", "9b", 0.0044, 0.1906, 0.1674], ["O", "9b", 0.0036, 0.2043, 0.0449], ["O", "9b", 0.0184, 0.8365, 0.2824], ["O", "9b", 0.0224, 0.1851, 0.7823], ["O", "9b", 0.159, 0.6908, 0.2166], ["O", "9b", 0.1635, 0.4888, 0.1049], ["O", "9b", 0.1664, 0.6924, 0.5976]], "relaxed_in": "r²SCAN+U (U = 2.4 eV on Ni, 1.4 eV on Ti and 1 eV on V)", "starting_structure": "a calculated one from the Alexandria database"}, "values": {"spontaneous_polarisation_μC_per_cm2": null, "switching_barrier_upper_bound_meV_per_atom": null, "polar_well_depth_upper_bound_meV_per_atom": null, "ideal_switching_field_upper_bound_MV_per_cm": null}, "ground_state": {"method": "r²SCAN+U", "program": "dft", "energy_above_hull_meV_per_atom": 28, "magnetic_order": "ferromagnetic", "kind_of_order_is_decided_in_this_method": false}, "notes_on_the_results": {"notes": ["This run failed a check, so its figures are only in these notes, as calculated, and aren't given as values. The non-polar structure that was found is so distant that, without a firm path to it, it says little of the polar well.", "No polarisation or barrier is given. The reference is a non-polar structure halfway to the reversed crystal, but its moments aren't the crystal's. Each atom is taken straight to a nearby place of its kind in the reversed copy, so routes on which a group turns far, and most on which layers slide, aren't tried.", "Relaxed with its symmetry held, the reference has space group P-1, and came out 570 meV per atom above the crystal.", "With its own axes and origin, it has a = 7.415 Å, b = 8.203 Å, c = 8.892 Å, alpha = 116.65°, beta = 109.21° and gamma = 94.56°, with Ni at 1a (0, 0, 0), Ti at 1h (0.5, 0.5, 0.5), Ti at 2i (0.3793, 0.1212, 0.6596), V at 2i (0.227, 0.7893, 0.0018), P at 1c (0, 0.5, 0), P at 1e (0.5, 0.5, 0), P at 2i (0.023, 0.0671, 0.3155), P at 2i (0.468, 0.7774, 0.7555), O at 1f (0.5, 0, 0.5), O at 1g (0, 0.5, 0.5), O at 2i (0.0133, 0.4595, 0.1508), O at 2i (0.05, 0.8279, 0.7901), O at 2i (0.0658, 0.8921, 0.1775), O at 2i (0.1384, 0.9805, 0.6278), O at 2i (0.2178, 0.1902, 0.4899), O at 2i (0.3021, 0.3525, 0.87), O at 2i (0.3277, 0.6654, 0.5479), O at 2i (0.3437, 0.2911, 0.2443), O at 2i (0.3908, 0.7095, 0.8617), O at 2i (0.3959, 0.6598, 0.1388) and O at 2i (0.4901, 0.0092, 0.1802).", "The reference lies so high that it says little of how firmly the crystal is polar, and no depth is given for the polar well.", "The search found only far references, which take a large shear, or a shift of over 1.2 Å for some atom or 0.56 Å as a root mean square. A real crystal may well not switch by so long a route.", "The remaining notes are on the crystal's structure and ground state.", "The lowest calculated mixture of competing phases rests on the fitted energy of Ni, with which that metal's compounds are usually off by 0.1 eV for each of its atoms, and seldom by over 0.3. Alloys and other metal-rich compounds of Ni are left out in r²SCAN+U, and one of them might lower the mixture.", "The magnetic order is undecided, since the lowest states are too close to rank with confidence."]}, "run_times": {"this_property": ["The learned potential PET-OMat, screening of polarisation-switching paths (36 atoms, 2 paths): 39 s on 4 vCPUs (Intel Xeon).", "r²SCAN+U relaxation, 3 runs (36 atoms, spin-polarised): from 36 s (48 k-points, 2 steps) to 9.4 min (48 k-points, 24 steps) on 16 vCPUs, summing to 13 min.", "r²SCAN+U single point with band energies, 2 runs (36 atoms, 100 k-points, spin-polarised): 2.5 min (bands at 25 k-points) and 3.8 min (bands at 180 k-points) on 16 vCPUs (Intel Xeon).", "Together these used 5.2 vCPU-hours."]}}